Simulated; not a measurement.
{"formula": "Mg2Ag5Zn5", "space_group": "C2/m", "property": "plasma frequency and Fermi velocity", "method": {"name": "r²SCAN", "program": "The DFT code and BoltzTraP2 26.3.1", "known_error": "In our tests on 28 metals, its plasma frequencies missed the measured ones by 13% in the median and were mostly too high, most of all in the magnets Fe and FeSn, at 1.7 and 2.6 times the measured."}, "notes": ["BoltzTraP2 interpolated the bands from 6860 irreducible k-points. The sums over the Fermi surface are at 300 K, without spin–orbit coupling. The plasma frequency is Drude's, unscreened. All electrons are taken to have one mean free path λ, which isn't calculated. Correlations that make electrons heavier are left out."], "structure": {"cell": {"a": 12.79, "b": 3.577, "c": 9.579, "beta": 118.39}, "sites": [["Mg", "4i", 0.4144, 0, 0.7463], ["Ag", "2a", 0, 0, 0], ["Ag", "4i", 0.0887, 0, 0.7554], ["Ag", "4i", 0.1649, 0, 0.5106], ["Zn", "2d", 0, 0.5, 0.5], ["Zn", "4i", 0.2509, 0, 0.238], ["Zn", "4i", 0.3311, 0, 0.9956]], "relaxed_in": "r²SCAN", "starting_structure": "a calculated one from the Alexandria database"}, "values": {"plasma_frequency_eV": 7.14, "rms_fermi_velocity_1e5_m_per_s": 11.6, "resistivity_times_mean_free_path_1e-16_ohm_m2": 11.7, "lowest_plasma_frequency_eV": 6.6, "highest_plasma_frequency_eV": 7.85, "resistivity_times_mean_free_path_along_best_axis_1e-16_ohm_m2": 10.1, "resistivity_times_mean_free_path_along_worst_axis_1e-16_ohm_m2": 13.4}, "ground_state": {"method": "r²SCAN", "program": "dft", "energy_above_hull_meV_per_atom": 30, "magnetic_order": "none"}, "notes_on_the_results": {"notes": ["The plasma frequency is 7.85 eV along b, 6.91 at 19° from a and 6.60 at 19° from the normal to the ab plane, with a root mean square of 7.14. On their own k-mesh, these sums have 0.23 states per eV and atom at the Fermi level.", "The resistivity times λ is 10.1 × 10⁻¹⁶ Ω m² along b, 12.1 at 9° from a and 13.4 at 9° from the normal to the ab plane, with a harmonic mean of 11.7."]}, "run_times": {"this_property": ["r²SCAN single point with band energies, 17 runs (12 atoms, 288 k-points): from 14 s (bands at 111 k-points) to 40 s (bands at 980 k-points) on 16 vCPUs, summing to 8.5 min.", "BoltzTraP2, band interpolation and Boltzmann transport, 4 runs (12 atoms, 6 bands): from 13 s (826 irreducible k-points) to 30 s (2,378 irreducible k-points) on 4 vCPUs (Intel Xeon), summing to 73 s.", "BoltzTraP2, band interpolation and Boltzmann transport (12 atoms, 6 bands, 6,860 irreducible k-points): 2.2 min on 32 vCPUs (Intel Xeon).", "Together these used 3.5 vCPU-hours."]}}